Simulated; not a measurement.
{"formula": "Ca3Al2Si3O12", "space_group": "Ia-3d", "property": "the elastic constants, and the bulk, shear and Young's moduli", "method": {"name": "small strains, starting from the crystal as relaxed in vdW-DF2", "program": "VASP 6.6.1", "run_in": "vdW-DF2", "as_run": ["VASP strained the relaxed crystal, in vdW-DF2."], "in_general": "The cell is strained slightly along each independent direction, its atoms are relaxed, and the elastic constants are read from the stresses, in the ground state's own method and magnetic order. The moduli are Hill's means for a dense polycrystal at 0 K. They say how a perfect crystal gives at first, and nothing of when it yields or breaks. Our DFT code, VASP or ABINIT gives the forces and stresses, and our own scripts fit the constants to them. Outside our DFT code they also relax the atoms, and they correct VASP's stress for its cutoff."}, "notes": ["VASP strained the relaxed crystal, in vdW-DF2."], "values": {"bulk_modulus_in_GPa": 150, "shear_modulus_in_GPa": 97, "Young's_modulus_in_GPa": 239}, "structure": {"cell": {"a": 12.07}, "sites": [["Ca", "24c", 0.125, 0, 0.25], ["Al", "16a", 0, 0, 0], ["Si", "24d", 0.375, 0, 0.25], ["O", "96h", 0.0381, 0.0447, 0.6516]], "relaxed_in": "vdW-DF2", "starting_structure": "a measured one from the Crystallography Open Database"}, "notes_on_the_results": {"notes": ["Elastic constants in GPa (atoms relaxed under strains of about 1%): C₁₁ = 284, C₁₂ = 82.4, C₄₄ = 94.0.", "A polycrystal, by Hill's mean: bulk modulus 150 GPa, shear modulus 96.7 GPa, Young's modulus 239 GPa, Poisson's ratio 0.23."]}, "run_times": {"this_calculation": ["The learned potential PET-OMat, finite-difference Hessian to precondition DFT's relaxation, 2 runs (80 atoms): 21 s each on 4 vCPUs (AMD EPYC).", "VASP, vdW-DF2 relaxation in a fixed cell for the elastic constants, 2 runs (80 atoms, 3×3×3 k-mesh, 3 steps): 19 to 27 min each on 32 vCPUs.", "Together these used 25 vCPU-hours."]}}